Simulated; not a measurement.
{"subject": "A step of wet etching: the Si–Si bond of SiH₃–SiH₃, attacked in water by OH⁻, with 3 further water molecules", "context": "The cluster is a free molecule that stands for one site of silicon, with no lattice to hold it. The etchant is met in TMAH, KOH and ammonia baths. Clusters and etchants are crossed systematically, so this needn't be a workable etch, and one step's rate isn't a film's etch rate.", "cluster_smiles": "[SiH3:1][SiH3:2]", "etchant_smiles": "[OH-:3]", "numbered_atoms": "1 is the centre, 2 leaves it, and 3 or an atom like it attacks. Protons on N, O, S and halogens are free to move, so the names are of the starting forms.", "total_charge": -1, "method": {"search": "A learned potential (OrbMol-v2), with a correction for the solvent that we fitted to DFT, searched at random for the complexes, intermediates and saddles, with protons passing directly or by way of the other molecules. It kept only paths on which the named etchant breaks the named bond, though a water may bind the centre too, and which leave the cluster's other bonds whole. So an attack by another of the molecules, on another bond or on a capping group may be faster. Most of that search ran on a quicker network that we taught to copy the potential, which then refined the lowest. All structures are closed shells, so no path by way of radicals, or of the solid's own electrons and holes, was searched.", "structures_and_vibrations": "B3LYP-D4 in PySCF, in a C-PCM continuum of water with SMD's radii (but at least 2 Å for metals), then converged the lowest candidates, followed each saddle downhill to both its ends by relaxations in short steps, and gave the vibrations, by differences of its forces. Its basis is def2-SVP on H to F, and def2-TZVP on heavier atoms without the main groups' f functions, with diffuse functions on N, chalcogens and halogens. Every structure, vibration and energy here is from DFT or beyond. ", "energies": "Final energies are single points by PySCF, in the def2-TZVPD basis with density fitting, in SMD's continuum of water at 25 °C, with SMD18's radii for Br and I and at least 2 Å for each metal. Elements past Kr have def2's scalar-relativistic core potentials, and there is no other relativity, no spin–orbit coupling and no counterpoise correction. The second continuum is C-PCM, with 1.2 times the van der Waals radii (1.32 Å for H, and at least 2.4 Å for metals) and no surface tensions. The values in a vacuum are on the same structures. There most ions with two or more negative charges don't bind their last electrons, which only the basis holds in. CCSD(T) is a composite estimate of its basis limit in a vacuum, with ωB97M-V's solvation energy added: Hartree–Fock in quadruple zeta, MP2's correlation extrapolated from triple and quadruple zeta (both by PySCF), and Psi4's DLPNO-CCSD(T) less its local MP2 in triple zeta, with its normal cut-offs, but for a tight one on pairs and looser ones on triples. The bases are jun-cc-pV(n+d)Z for H, B to F and Al to Cl, cc-pwCVnZ for the d block, and aug-cc-pwCVnZ less its highest diffuse shell for the heavier p block, with core potentials from Cu on. The d block's outer cores and the heavier p block's d shells are correlated, and other cores are frozen. On 14 small reactions of ours, the local approximation was 0.014 eV (0.6% of their mean size) from canonical CCSD(T) on average, and at most 0.04 eV (3%), and bound every complex a little too weakly.", "charges_and_bond_orders": "Charges, Wiberg's bond orders (both in intrinsic atomic orbitals) and frontier levels are ωB97M-V's in SMD. Atoms are numbered by their lines in that point's own structure, and angles are in degrees.", "free_energies": "A free energy adds to each method's energy the zero-point and thermal terms of a rigid rotor and harmonic oscillator, with Grimme's free-rotor entropy for soft modes, at 1 mol/L. Each state is the lowest arrangement that was found for it, with no symmetry number or entropy of conformers, so values are for one bond. Changes of conformer and of hydrogen bonds, the moves of protons away from an intermediate's centre or within the reactants' and products' complexes, and a metal's uptake of water are all taken to be fast.", "barriers_and_rates": "The barrier is the largest rise in free energy along the path, from the separate reactants, their complex, or any intermediate that is reached before that rise's top. B3LYP-D4, with estimated thermal terms, judges which minima off the path are so reached. But where such a minimum seemed deep enough to raise the barrier, and its way in lay within about 30 kJ/mol of that top, ωB97M-V at 25 °C settles it for all methods. Every method's barrier is along the path that is lowest by ωB97M-V, which needn't be its own lowest. Rates are Eyring's, with no tunnelling or recrossing. The continuum is that of pure water at 25 °C at every temperature, which is a rough stand-in for a hot or concentrated bath, and its own entropy is counted in the energy. Bringing molecules together costs a gas's entropy here, so a barrier from the separate reactants probably grows too fast with temperature, by roughly 15 kJ/mol in 100 K, and these rates give no reliable activation energy."}, "known_errors": "These calculations missed their check against measurements, in every method. On 31 measured rates of molecules in water, ωB97M-V's barriers are 13 kJ/mol (17%) off on average, which is over a hundredfold in rate. It orders 49 of 53 clearly different pairs of molecules' rates rightly, but its differences are about as far off as the measured ones are large. Against 19 etch rates of Si, Ge and their compounds, each taken as one site's barrier, it's 27 kJ/mol (30%) off, and orders only 16 of 21 clear pairs rightly, so it doesn't predict selectivities. Its 22 activation energies are 30 kJ/mol (51%) too low on average. No molecule tested an oxidation, fluoride's attack on Si, or any bond of Si or Ge but Si–O, and nothing tested HfO₂, ZrO₂, a low-k film or any III–V compound but AlN. For Si–Si and Si–H bonds, ωB97M-V's barriers are 4 kJ/mol (5%) off on average against five etch rates of silicon, in baths with no oxidant. Water's own path also runs in such a bath, so a barrier above water's doesn't mean that this etchant slows the step. In our own tests, three new searches in place of the one, with an earlier and less thorough way of following them up, moved 102 barriers by 4 kJ/mol (6%) on average, 13 of them by over 10, and by at most 26. Converging and vibrating the structures again in a triple-zeta basis on every atom moved 21 smaller cases' barriers by 1.2 kJ/mol (1.4%) on average, and by at most 4. The forces leave out the grid's response. Adding it, on a finer grid, moved 34 structures' free energies by 0.3 kJ/mol on average (0.4% of a typical barrier), and by at most 3.", "separate_reactants": {"about": "The zero of every level is the cluster alone at 1 mol/L, and the etchant together with its waters at 1 mol/L, each in the continuum.", "cluster": {"centre": "Si1", "centre's_charge": 0.39, "centre's_neighbours": [{"atoms": "Si1–Si2", "group": "SiH₃, which leaves", "length_ang": 2.348, "bond_order": 1.01, "charge": 0.39}, {"atoms": "Si1–H3", "group": "H", "length_ang": 1.487, "bond_order": 0.96, "charge": -0.13, "angle_from_the_leaving_atom": 110}, {"atoms": "Si1–H4", "group": "H", "length_ang": 1.487, "bond_order": 0.96, "charge": -0.13, "angle_from_the_leaving_atom": 110}, {"atoms": "Si1–H5", "group": "H", "length_ang": 1.487, "bond_order": 0.96, "charge": -0.13, "angle_from_the_leaving_atom": 110}], "highest_filled_eV": -10.248, "lowest_empty_eV": 1.155}, "etchant_with_its_waters": {"molecules": "OH⁻ + 3 H₂O", "highest_filled_eV": -9.85}}, "mechanism": "associative: the centre takes a new group, and the bond breaks afterwards", "lowest_path_found": [{"point": "the reactants' complex", "molecules": "Si₂H₆ + OH⁻ + 3 H₂O", "free_energy_at_25_C_kJ_per_mol": {"ωB97M-V": 28.6, "PBE0-D3(BJ)": 28.5, "r²SCAN-D4": 27.9, "LC-ωPBE-D3(BJ)": 29.1, "CCSD(T)": 29.7, "ωB97M-V in C-PCM": 35.3}, "energy_without_thermal_terms_by_ωB97M-V_kJ_per_mol": -16.6, "centre": "Si1", "centre's_charge": 0.39, "centre's_neighbours": [{"atoms": "Si1–Si2", "group": "SiH₃, which leaves", "length_ang": 2.347, "bond_order": 1.01, "charge": 0.39}, {"atoms": "Si1–H7", "group": "H", "length_ang": 1.485, "bond_order": 0.96, "charge": -0.13, "angle_from_the_leaving_atom": 111}, {"atoms": "Si1–H8", "group": "H", "length_ang": 1.488, "bond_order": 0.96, "charge": -0.13, "angle_from_the_leaving_atom": 109}, {"atoms": "Si1–H9", "group": "H", "length_ang": 1.485, "bond_order": 0.96, "charge": -0.13, "angle_from_the_leaving_atom": 111}]}, {"point": "saddle 1", "what": "Between the two ends of its descents, Si1–O3 forms.", "unstable_mode_per_cm": "108i", "that_mode_mostly_changes": ["Si1–O3"], "free_energy_at_25_C_kJ_per_mol": {"ωB97M-V": 50.4, "PBE0-D3(BJ)": 53.5, "r²SCAN-D4": 49.5, "LC-ωPBE-D3(BJ)": 57.0, "CCSD(T)": 56.0, "ωB97M-V in C-PCM": 43.5}, "energy_without_thermal_terms_by_ωB97M-V_kJ_per_mol": -13.8, "centre": "Si1", "centre's_charge": 0.44, "centre's_neighbours": [{"atoms": "Si1–Si2", "group": "SiH₃, which leaves", "length_ang": 2.337, "bond_order": 1.0, "charge": 0.37}, {"atoms": "Si1–O3", "group": "OH", "length_ang": 2.357, "bond_order": 0.16, "charge": -0.91, "hydrogen_bonds_accepted": 2, "angle_from_the_leaving_atom": 79}, {"atoms": "Si1–H7", "group": "H", "length_ang": 1.485, "bond_order": 0.94, "charge": -0.15, "angle_from_the_leaving_atom": 117}, {"atoms": "Si1–H8", "group": "H", "length_ang": 1.484, "bond_order": 0.94, "charge": -0.15, "angle_from_the_leaving_atom": 117}, {"atoms": "Si1–H9", "group": "H", "length_ang": 1.526, "bond_order": 0.86, "charge": -0.23, "angle_from_the_leaving_atom": 102}]}, {"point": "intermediate 1", "what": "an adduct", "molecules": "Si₂H₇O⁻ + 3 H₂O", "free_energy_at_25_C_kJ_per_mol": {"ωB97M-V": 36.6, "PBE0-D3(BJ)": 39.3, "r²SCAN-D4": 37.0, "LC-ωPBE-D3(BJ)": 44.3, "CCSD(T)": 41.1, "ωB97M-V in C-PCM": 28.6}, "energy_without_thermal_terms_by_ωB97M-V_kJ_per_mol": -28.8, "centre": "Si1", "centre's_charge": 0.54, "centre's_neighbours": [{"atoms": "Si1–Si2", "group": "SiH₃, which leaves", "length_ang": 2.355, "bond_order": 0.96, "charge": 0.31}, {"atoms": "Si1–O3", "group": "OH", "length_ang": 1.913, "bond_order": 0.35, "charge": -0.89, "hydrogen_bonds_accepted": 2, "angle_from_the_leaving_atom": 94}, {"atoms": "Si1–H7", "group": "H", "length_ang": 1.498, "bond_order": 0.9, "charge": -0.19, "angle_from_the_leaving_atom": 120}, {"atoms": "Si1–H8", "group": "H", "length_ang": 1.5, "bond_order": 0.9, "charge": -0.19, "angle_from_the_leaving_atom": 119}, {"atoms": "Si1–H9", "group": "H", "length_ang": 1.583, "bond_order": 0.76, "charge": -0.3, "angle_from_the_leaving_atom": 87}]}, {"point": "saddle 2", "what": "Between the two ends of its descents, Si1–Si2 breaks.", "unstable_mode_per_cm": "110i", "that_mode_mostly_changes": ["Si1–Si2"], "free_energy_at_25_C_kJ_per_mol": {"ωB97M-V": 39.2, "PBE0-D3(BJ)": 43.9, "r²SCAN-D4": 44.5, "LC-ωPBE-D3(BJ)": 54.4, "CCSD(T)": 45.4, "ωB97M-V in C-PCM": 33.4}, "energy_without_thermal_terms_by_ωB97M-V_kJ_per_mol": -17.0, "centre": "Si1", "centre's_charge": 0.75, "centre's_neighbours": [{"atoms": "Si1–Si2", "group": "SiH₃, which leaves", "length_ang": 2.697, "bond_order": 0.63, "charge": 0.01}, {"atoms": "Si1–O5", "group": "OH", "length_ang": 1.787, "bond_order": 0.48, "charge": -0.93, "hydrogen_bonds_accepted": 1, "angle_from_the_leaving_atom": 175}, {"atoms": "Si1–H7", "group": "H", "length_ang": 1.484, "bond_order": 0.89, "charge": -0.2, "angle_from_the_leaving_atom": 89}, {"atoms": "Si1–H8", "group": "H", "length_ang": 1.492, "bond_order": 0.89, "charge": -0.19, "angle_from_the_leaving_atom": 79}, {"atoms": "Si1–H9", "group": "H", "length_ang": 1.488, "bond_order": 0.89, "charge": -0.2, "angle_from_the_leaving_atom": 87}]}, {"point": "intermediate 2", "what": "an intermediate with the bond broken and a new group on the centre", "molecules": "SiH₄O + SiH₃⁻ + 3 H₂O", "free_energy_at_25_C_kJ_per_mol": {"ωB97M-V": 22.1, "PBE0-D3(BJ)": 31.0, "r²SCAN-D4": 26.5, "LC-ωPBE-D3(BJ)": 44.6, "CCSD(T)": 26.9, "ωB97M-V in C-PCM": 15.1}, "energy_without_thermal_terms_by_ωB97M-V_kJ_per_mol": -24.9, "centre": "Si1", "centre's_charge": 1.0, "centre's_neighbours": [{"atoms": "Si1–Si2", "group": "SiH₃, which leaves", "length_ang": 4.169, "bond_order": 0, "charge": -0.23}, {"atoms": "Si1–O5", "group": "OH", "length_ang": 1.66, "bond_order": 0.74, "charge": -0.89, "hydrogen_bonds_accepted": 2, "angle_from_the_leaving_atom": 44}, {"atoms": "Si1–H7", "group": "H", "length_ang": 1.485, "bond_order": 0.91, "charge": -0.18, "angle_from_the_leaving_atom": 87}, {"atoms": "Si1–H8", "group": "H", "length_ang": 1.481, "bond_order": 0.94, "charge": -0.16, "angle_from_the_leaving_atom": 151}, {"atoms": "Si1–H9", "group": "H", "length_ang": 1.485, "bond_order": 0.91, "charge": -0.18, "angle_from_the_leaving_atom": 86}]}, {"point": "saddle 3", "what": "Between the two ends of its descents, H13 moves from O3 to Si2.", "unstable_mode_per_cm": "695i", "that_mode_mostly_changes": ["Si2–H13", "O3–H13"], "free_energy_at_25_C_kJ_per_mol": {"ωB97M-V": 24.7, "PBE0-D3(BJ)": 30.8, "r²SCAN-D4": 21.6, "LC-ωPBE-D3(BJ)": 45.0, "CCSD(T)": 31.2, "ωB97M-V in C-PCM": 19.4}, "energy_without_thermal_terms_by_ωB97M-V_kJ_per_mol": -23.3, "centre": "Si1", "centre's_charge": 1.01, "centre's_neighbours": [{"atoms": "Si1–Si2", "group": "SiH₃, which leaves", "length_ang": 4.174, "bond_order": 0, "charge": -0.09}, {"atoms": "Si1–O3", "group": "OH", "length_ang": 1.643, "bond_order": 0.79, "charge": -0.93, "hydrogen_bonds_accepted": 2, "angle_from_the_leaving_atom": 39}, {"atoms": "Si1–H7", "group": "H", "length_ang": 1.488, "bond_order": 0.91, "charge": -0.19, "angle_from_the_leaving_atom": 125}, {"atoms": "Si1–H8", "group": "H", "length_ang": 1.488, "bond_order": 0.91, "charge": -0.19, "angle_from_the_leaving_atom": 125}, {"atoms": "Si1–H9", "group": "H", "length_ang": 1.489, "bond_order": 0.91, "charge": -0.19, "angle_from_the_leaving_atom": 71}], "other_changing_bonds": [{"atoms": "Si2–H13", "length_ang": 1.93, "bond_order": 0.44}, {"atoms": "O3–H13", "length_ang": 1.152, "bond_order": 0.47}]}, {"point": "the products' complex", "molecules": "SiH₃O⁻ + SiH₄ + 3 H₂O", "free_energy_at_25_C_kJ_per_mol": {"ωB97M-V": -75.2, "PBE0-D3(BJ)": -54.1, "r²SCAN-D4": -68.5, "LC-ωPBE-D3(BJ)": -59.4, "CCSD(T)": -70.7, "ωB97M-V in C-PCM": -77.3}, "energy_without_thermal_terms_by_ωB97M-V_kJ_per_mol": -128.4, "centre": "Si1", "centre's_charge": 1.0, "centre's_neighbours": [{"atoms": "Si1–Si2", "group": "SiH₄, which leaves", "length_ang": 4.034, "bond_order": 0, "charge": 0.57}, {"atoms": "Si1–O3", "group": "O", "length_ang": 1.605, "bond_order": 0.93, "charge": -1.08, "hydrogen_bonds_accepted": 2}, {"atoms": "Si1–H7", "group": "H", "length_ang": 1.498, "bond_order": 0.88, "charge": -0.22}, {"atoms": "Si1–H8", "group": "H", "length_ang": 1.5, "bond_order": 0.87, "charge": -0.22}, {"atoms": "Si1–H9", "group": "H", "length_ang": 1.499, "bond_order": 0.87, "charge": -0.23}]}], "barrier": {"at_25_C_kJ_per_mol": {"ωB97M-V": 50.4, "PBE0-D3(BJ)": 53.5, "r²SCAN-D4": 49.5, "LC-ωPBE-D3(BJ)": 57.0, "CCSD(T)": 56.0, "ωB97M-V in C-PCM": 43.5}, "range_over_the_methods_kJ_per_mol": 13.5, "that_range_as_percent_of_ωB97M-V's_barrier": 27, "by_ωB97M-V_it_runs": "from the separate reactants to saddle 1", "its_parts_by_ωB97M-V_kJ_per_mol": {"energy_in_a_vacuum": -68.0, "the_continuum": 54.2, "zero_point_energy": 12.8, "thermal_enthalpy": -3.3, "minus_T_times_entropy": 54.7}, "the_same_rise_by_the_structures'_B3LYP-D4_kJ_per_mol": 60.1}, "rates": [{"celsius": 25, "barrier_by_ωB97M-V_kJ_per_mol": 50.4, "log10_of_the_rate_per_second_with_1_mol_per_L_of_etchant": {"ωB97M-V": 4.0, "PBE0-D3(BJ)": 3.4, "r²SCAN-D4": 4.1, "LC-ωPBE-D3(BJ)": 2.8, "CCSD(T)": 3.0, "ωB97M-V in C-PCM": 5.2}, "log10_of_the_dilute_rate_constant_from_the_separate_reactants_by_ωB97M-V_L_per_mol_s": 4.0}, {"celsius": 80, "barrier_by_ωB97M-V_kJ_per_mol": 60.4, "log10_of_the_rate_per_second_with_1_mol_per_L_of_etchant": {"ωB97M-V": 3.9, "PBE0-D3(BJ)": 3.5, "r²SCAN-D4": 4.1, "LC-ωPBE-D3(BJ)": 3.0, "CCSD(T)": 3.1, "ωB97M-V in C-PCM": 5.0}}], "net_reaction": {"about": "That bond's reaction with the neutral reagent, between separate molecules in the continuum with no explicit water, each at 1 mol/L but for water, which is pure. Against eight measured equilibria, ωB97M-V's net reactions are 28 kJ/mol (109%) too favourable for the four in which HF replaces a borate's OH, and 6 (47%) off on average for the rest.", "smiles": "O + [SiH3][SiH3] >> O[SiH3] + [SiH4]", "free_energy_at_25_C_kJ_per_mol": {"ωB97M-V": -83.8, "PBE0-D3(BJ)": -62.8, "r²SCAN-D4": -75.6, "LC-ωPBE-D3(BJ)": -70.0, "CCSD(T)": -78.4, "ωB97M-V in C-PCM": -87.9}, "energy_without_thermal_terms_by_ωB97M-V_kJ_per_mol": -70.2}, "starts_in_the_search": 8956, "series": ["Si–SiH₃, with H or SiH₃ on the centre, in which what changes is the number of SiH₃ groups on the centre", "Si–SiH₃, with H or OH on the centre, in which what changes is the number of OH groups on the centre", "Si–SiH₃, with H or F on the centre, in which what changes is the number of F groups on the centre", "MH₃–M′H₃, in which what changes is the elements M and M′", "Si–SiH₃, with H or NH₂ on the centre, in which what changes is the number of NH₂ groups on the centre", "SiH₃–SiH₃ with each etchant"], "structures_ang": {"the separate cluster": ["Si 0.959 0.636 -0.232", "Si -0.959 -0.636 0.233", "H 0.786 1.385 -1.506", "H 1.211 1.614 0.860", "H 2.148 -0.247 -0.360", "H -1.225 -1.594 -0.873", "H -0.777 -1.407 1.492", "H -2.143 0.249 0.387"], "the reactants' complex": ["Si -1.120 1.478 0.988", "Si -1.619 1.510 -1.305", "O 2.048 0.528 -1.348", "O 1.957 -1.230 2.264", "O -1.239 -2.317 -0.063", "O 1.283 -1.697 -0.217", "H 0.308 1.145 1.222", "H -1.387 2.821 1.569", "H -1.967 0.486 1.699", "H -0.781 2.518 -2.005", "H -3.048 1.878 -1.497", "H -1.393 0.181 -1.929", "H 1.970 1.192 -0.649", "H 1.752 -0.342 -0.910", "H 1.646 -0.326 2.421", "H -0.251 -2.081 -0.152", "H -1.663 -1.886 -0.819", "H 1.801 -2.437 -0.567", "H 1.704 -1.421 1.297"], "saddle 1": ["Si 1.726 -0.777 0.173", "Si 0.451 -2.617 0.848", "O -0.376 -0.237 -0.748", "O 0.137 2.024 -1.883", "O -1.923 0.630 1.129", "O -1.123 3.197 0.333", "H 2.124 -0.725 -1.257", "H 1.428 0.531 0.807", "H 3.083 -1.071 0.806", "H -0.214 -3.278 -0.308", "H 1.259 -3.672 1.531", "H -0.614 -2.217 1.807", "H -0.705 -0.903 -1.369", "H 1.102 2.113 -1.893", "H -0.044 1.099 -1.478", "H -1.364 0.219 0.375", "H -2.843 0.434 0.902", "H -1.473 2.350 0.694", "H -0.632 2.903 -0.468"], "intermediate 1": ["Si -1.636 -0.252 -0.270", "Si -1.878 2.066 -0.607", "O -0.138 -0.071 0.906", "O 3.272 -1.407 -0.210", "O 1.963 1.086 -0.268", "O 1.135 -2.376 1.349", "H -0.704 -1.047 -1.133", "H -2.412 -0.906 0.835", "H -2.833 -0.440 -1.290", "H -1.588 2.402 -2.035", "H -1.040 2.997 0.210", "H -3.297 2.477 -0.381", "H 0.613 -1.532 1.209", "H -0.364 0.376 1.736", "H 2.905 -0.501 -0.316", "H 1.151 0.695 0.171", "H 1.664 1.364 -1.147", "H 0.609 -3.069 0.922", "H 2.578 -1.861 0.319"], "saddle 2": ["Si -0.949 0.763 -0.559", "Si 1.118 1.807 -1.941", "O -1.812 -1.620 2.218", "O 2.282 -0.453 0.590", "O -2.390 0.202 0.339", "O 0.616 -2.638 1.280", "H -0.264 1.134 0.704", "H -1.654 1.795 -1.374", "H -0.635 -0.528 -1.227", "H 0.838 1.663 -3.425", "H 2.601 1.465 -1.918", "H 1.195 3.317 -1.814", "H -2.060 -0.928 1.542", "H 1.886 0.148 -0.070", "H -0.221 -2.254 1.628", "H -3.114 -0.113 -0.224", "H 3.099 -0.763 0.170", "H 1.167 -1.865 1.032", "H -1.705 -1.131 3.048"], "intermediate 2": ["Si 0.425 2.250 0.918", "Si 0.435 0.338 -2.787", "O 1.512 -1.471 1.371", "O -0.903 -2.910 1.672", "O 0.118 0.714 0.367", "O -2.284 -0.554 0.942", "H 1.820 2.659 0.614", "H 0.223 2.236 2.385", "H -0.501 3.233 0.300", "H 1.328 -0.773 -3.326", "H -0.797 0.045 -3.634", "H 0.996 1.480 -3.625", "H 1.058 -0.676 1.003", "H -0.005 -2.520 1.590", "H -1.456 -0.069 0.714", "H 0.219 0.579 -0.676", "H -1.488 -2.164 1.416", "H -2.775 -0.606 0.108", "H 2.074 -1.789 0.648"], "saddle 3": ["Si 1.303 -0.626 -2.330", "Si -2.272 -0.529 -0.178", "O 0.723 -0.251 -0.839", "O 1.447 -1.311 1.644", "O 1.016 2.057 0.563", "O -0.190 0.807 2.723", "H 2.325 -1.704 -2.250", "H 1.938 0.559 -2.969", "H 0.197 -1.095 -3.209", "H -2.964 -1.878 -0.204", "H -3.312 0.307 -0.898", "H -2.586 -0.123 1.255", "H -0.406 -0.378 -0.651", "H 0.918 -0.673 2.166", "H 1.279 -1.021 0.720", "H 0.948 1.262 -0.025", "H 0.491 2.741 0.122", "H 0.193 1.349 1.990", "H -1.045 0.509 2.369"], "the products' complex": ["Si -2.271 0.910 -0.368", "Si 1.679 1.335 -1.065", "O -1.372 -0.225 0.325", "O 1.411 -2.372 1.417", "O -0.268 -2.259 -0.845", "O 0.162 -0.050 2.408", "H -2.345 0.768 -1.858", "H -3.695 0.906 0.105", "H -1.774 2.300 -0.114", "H 1.337 1.935 0.246", "H 2.830 2.070 -1.650", "H 2.054 -0.087 -0.885", "H 0.727 0.728 2.291", "H 1.058 -1.560 1.846", "H 0.891 -2.420 0.583", "H 0.229 -1.925 -1.607", "H 0.522 1.439 -1.985", "H -0.721 -1.442 -0.445", "H -0.455 -0.052 1.600"]}, "run_times": ["search by a learned potential (OrbMol-v2) plus a model of solvation, 2 runs (11 to 19 atoms): 298 to 1,405 s each on 16 vCPUs (AMD EPYC).", "convergence of saddles, with the descents to their ends, by B3LYP-D4 in C-PCM water, in PySCF, 4 runs (19 atoms): 564 to 858 s each on 4 vCPUs (AMD EPYC).", "relaxation of the lowest candidates by B3LYP-D4 in C-PCM water, in PySCF, 10 runs (3 to 19 atoms): 15 to 460 s each on 4 vCPUs (AMD EPYC).", "vibrations by B3LYP-D4 in C-PCM water, in PySCF, 7 runs (19 atoms): 204 to 251 s each on 16 vCPUs (AMD EPYC, Intel Xeon).", "search by a learned potential (OrbMol-v2) plus a model of solvation, 4 runs (3 to 8 atoms): 10 to 21 s each on 4 vCPUs (AMD EPYC).", "vibrations by B3LYP-D4 in C-PCM water, in PySCF, 5 runs (3 to 11 atoms): 7 to 101 s each on 4 vCPUs (AMD EPYC).", "def2-TZVPD single points in PySCF, in four functionals in SMD water, and in ωB97M-V also in C-PCM and a vacuum, 12 runs (3 to 19 atoms): 18 to 312 s each on 4 vCPUs (AMD EPYC, Intel Xeon)."]}